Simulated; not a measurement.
{"formula": "Sn0.619W0.381S2", "space_group": "P-3m1", "property": "random alloy", "of": {"alloy": "Sn1-xWxS2", "x": 0.381}, "method": {"name": "r²SCAN+rVV10 on a special quasirandom cell of 63 atoms, at 0 K and without the entropy of mixing; the gap is HSE06's without spin–orbit coupling, from that cell's highest filled level to its lowest empty one", "program": "The DFT code, and icet 4.0 for the arrangement", "known_error": "We have no test on such magnets, and in our tests on 44 magnetic insulators of 3d metals HSE06 missed the measured gap by 0.7 eV on average."}, "notes": ["The gap is that of one small arrangement, whose outermost levels may lie on a few atoms, so it can differ in a larger cell.", "Without a U, r²SCAN's gap in a compound with moments on an open d shell can be several times too narrow, or missing.", "HSE06 can hold up the moments of an open d shell, and open a false gap in a compound that is really a metal, or make a real gap far too wide.", "Spin–orbit coupling is left out, though it is strong on W, and can change or remove the moments, and with them the order and any gap.", "The distances are means over each shared site's 6 nearest atoms.", "The formation energy is relative to grey Sn, bcc W and orthorhombic S₈."], "caution": "Some of these results are doubtful; see the notes after them.", "structure": {"cell": {"a": 3.599, "c": 5.854}, "sites": [[{"Sn": 0.619, "W": 0.381}, "1a", 0, 0, 0], ["S", "2d", "1/3", "2/3", 0.2437]], "relaxed_in": "r²SCAN+rVV10", "starting_structure": "one between the relaxed SnS2 and WS2, both begun in the structure of SnS2, which is a measured one from the Crystallography Open Database"}, "values": {"band_gap_eV": 0.5, "mixing_energy_meV_per_atom": 29.3, "interaction_parameter_eV_per_shared_site": 0.373, "formation_energy_eV_per_atom": -0.522, "net_spin_moment_μB_per_atom": 0.03, "mean_sizes_of_spin_moments_in_atomic_spheres_μB": {"W": 0.26}, "density_g_per_cm3": 5.25, "volume_Å3_per_atom": 21.88, "volume_above_vegards_law_percent": 3.6, "mean_nearest_neighbour_distances_Å": {"Sn–S": 2.58, "W–S": 2.45}}, "ground_state": {"method": "r²SCAN+rVV10", "program": "dft", "energy_above_hull_meV_per_atom": 150}, "notes_on_the_results": {"notes": ["Those differ slightly, which adds to the error of any difference between the runs, and can by itself fail a check.", "By a learned potential, WS2 would distort in this structure and gain 102 meV per atom. Its energy and volume leave that out, while the alloy's cell was free to distort, so the mixing energy may be too low, and the departure from Vegard's law may be the distortion's.", "Among measured and predicted phases the hull is of SnS2 (P-3m1) and WS2 (P6_3/mmc), and lies 121 meV per atom below the end members in this structure, from which the mixing energy is taken.", "Neither end member was found to have moments, and the cell was started with parallel spins on W. Another cell, which was started without spin, gave a mixing energy of 30.8 meV per atom, at x = 0.381. No other start was tried, so a lower state may exist.", "Of its spins, 1 of the 3 on W ended against the net moment, and 1 of the 3 on W had turned over.", "Two W atoms in the cell lie only 2.78 Å apart, against 3.49 for the nearest two of Sn, so its values may be those of bonded pairs.", "The structure is the supercell's average, in SnS2's symmetry, and the atoms lie up to 0.49 Å from its sites. A learned potential took the relaxation's first steps, and DFT finished it."]}, "run_times": {"this_property": ["The learned potential PET-MAD, first guess at the structure, which DFT may not use, 2 runs (3 atoms): 9 to 13 s each on 4 vCPUs (Intel Xeon).", "r²SCAN+rVV10 single point, 2 runs (3 atoms): 8 s (108 k-points) and 10 s (144 k-points, spin-polarised) on 4 vCPUs (AMD EPYC 7R43).", "r²SCAN+rVV10 relaxation, 2 runs (3 atoms): 5 s (144 k-points, 7 steps) and 12 s (700 k-points, 4 steps) on 4 vCPUs (Intel Xeon).", "r²SCAN+rVV10 single point with band energies, 3 runs (3 atoms, 196 k-points): from 3 s (bands at 15 k-points) to 5 s (bands at 127 k-points) on 4 vCPUs (Intel Xeon 6975P-C), summing to 12 s.", "r²SCAN+rVV10+SOC single point with band energies (3 atoms, 108 k-points, bands at 12 k-points): 4 s on 4 vCPUs (Intel Xeon 6975P-C).", "r²SCAN+rVV10 single point, 10 runs: from 6 s (3 atoms, 196 k-points, spin-polarised) to 30 s (3 atoms, 1,680 k-points) on 4 vCPUs (Intel Xeon), summing to 1.9 min.", "r²SCAN+rVV10 single point, 4 runs: from 5 s (6 atoms, 432 k-points, spin-polarised, light settings) to 7.6 min (63 atoms, 80 k-points, spin-polarised) on 16 vCPUs (Intel Xeon), summing to 13 min.", "r²SCAN+rVV10 relaxation, 4 runs (3 atoms): from 9 s (375 k-points, 6 steps) to 19 s (240 k-points, spin-polarised, 12 steps) on 4 vCPUs (Intel Xeon), summing to 57 s.", "r²SCAN+rVV10 relaxation, 2 runs (6 steps): 11 s (3 atoms, 4,356 k-points) and 3.7 min (63 atoms, 36 k-points) on 16 vCPUs (Intel Xeon).", "r²SCAN+rVV10 single point with band energies (3 atoms, 972 k-points, bands at 452 k-points): 13 s on 4 vCPUs (Intel Xeon).", "r²SCAN+rVV10 single point with band energies, 3 runs (63 atoms, 80 k-points, spin-polarised): from 7.9 min (bands at 30 k-points) to 17 min (bands at 66 k-points) on 16 vCPUs (Intel Xeon), summing to 40 min.", "The learned potential PET-OMat, relaxations of the shaken end members, with the choice of their supercell (63 atoms): 35 s on 4 vCPUs (Intel Xeon).", "icet and the learned potential PET-OMat, search for a special quasirandom structure, and its relaxation to start DFT from (63 atoms): 42 s on 4 vCPUs (Intel Xeon).", "r²SCAN+rVV10 relaxation, unconverged, 3 runs (63 atoms, 36 k-points): from 4.0 min (7 steps) to 5.6 min (6 steps) on 16 vCPUs (Intel Xeon), summing to 14 min.", "r²SCAN+rVV10 relaxation, unconverged, 2 runs (63 atoms, 36 k-points, spin-polarised, 6 steps): 96 min to 1.7 h each on 16 vCPUs (Intel Xeon).", "r²SCAN+rVV10 relaxation, with its SCF unconverged (63 atoms, 36 k-points, spin-polarised, 5 steps): 5.2 h on 16 vCPUs (Intel Xeon).", "r²SCAN+rVV10 relaxation (63 atoms, 36 k-points, spin-polarised, 6 steps): 97 min on 32 vCPUs (Intel Xeon).", "HSE06 single point with band energies, 3 runs (63 atoms, 4 k-points, spin-polarised): from 2.7 min to 6.1 min (both of those: bands at 3 k-points) on 32 vCPUs, summing to 14 min.", "PBEsol+U single point, 2 runs (63 atoms, 4 k-points, spin-polarised): 12 to 31 s each on 16 vCPUs.", "PBEsol+U search for the lowest filling of the orbitals (63 atoms, 4 k-points, spin-polarised, light settings): 10 min on 16 vCPUs (Intel Xeon).", "Together these used 219 vCPU-hours.", "Of these, the runs added for a random alloy's supercell (methods run: a learned potential, r²SCAN+rVV10, HSE06, PBEsol+U) used 219 vCPU-hours.", "A calculation may also rest on runs that weren't added for it.", "Its runs, timed or not, include those on its pure end members."]}}